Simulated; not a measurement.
{"formula": "Nb4Ru5Zn", "space_group": "P4/mmm", "property": "relaxed structure and formation energy", "method": {"name": "r²SCAN", "program": "dft", "known_error": "On alloys and other crystals with few anions or none in our tests, it missed measured formation enthalpies by 0.05 eV per atom and volumes by 1.5% on average. Its competing phases and elements may have used any of our builds. Put on one zero, their energies agreed within 0.13 meV per atom in nine of ten, but about one magnetic run in fifty ended in another state."}, "notes": ["A learned potential took the relaxation's first steps, and DFT finished it. No distortion of lower symmetry was looked for, except any that an order of spins or orbitals brings, so the crystal may be unstable against one.", "The hull is built from a list of measured and predicted phases of these elements, in the same method. Most of those were relaxed by a learned potential and then loosely by DFT, which in a few left the potential's cell as it was.", "In our tests the cohesive energies of 22 transition metals missed by 0.4 eV per atom on average, and a compound carries its elements' errors in proportion.", "The states at the Fermi level are averaged over about 0.1 eV.", "A label such as Nb1 counts that element's sites, in the structure's order.", "The formation energy is relative to bcc Nb, hcp Ru and hcp Zn.", "Our list of phases has no other structure of this formula, so none was compared.", "The calculation leaves out spin–orbit coupling, which is strong on Ru, and can change or remove the moments, and with them the order and any gap.", "r²SCAN can give a metal moments that are too large, or that the real one lacks, and can choose the wrong order."], "caution": "Some of these results are doubtful; see the notes after them.", "structure": {"cell": {"a": 3.159, "c": 15.371}, "sites": [["Nb", "2g", 0, 0, 0.1027], ["Nb", "2g", 0, 0, 0.3118], ["Ru", "1c", 0.5, 0.5, 0], ["Ru", "2h", 0.5, 0.5, 0.2047], ["Ru", "2h", 0.5, 0.5, 0.4027], ["Zn", "1b", 0, 0, 0.5]], "relaxed_in": "r²SCAN", "before_relaxation": {"source": "a calculated one from the Alexandria database", "space_group": "P4/mmm", "cell": {"a": 3.195, "c": 15.396}, "sites": [["Nb", "2g", 0, 0, 0.1028], ["Nb", "2g", 0, 0, 0.3106], ["Ru", "1c", 0.5, 0.5, 0], ["Ru", "2h", 0.5, 0.5, 0.2023], ["Ru", "2h", 0.5, 0.5, 0.4029], ["Zn", "1b", 0, 0, 0.5]]}}, "values": {"formation_energy_eV_per_atom": -0.296, "energy_above_hull_meV_per_atom": 55, "cohesive_energy_eV_per_atom": 6.16, "band_gap_eV": 0.0, "states_at_fermi_level_per_eV_per_atom": 0.82, "unenhanced_sommerfeld_coefficient_mJ_per_K2_per_mol_of_atoms": 1.92, "density_g_per_cm3": 10.2, "volume_Å3_per_atom": 15.34, "magnetic_order": "ferromagnetic", "kind_of_order_is_decided_in_this_method": false, "net_moment_μB_per_formula_unit": 0.88, "dimensions_of_bonding": 3, "is_polar": false, "nearest_neighbours_Å": {"Nb–Ru": 2.63, "Ru–Zn": 2.69}, "neighbours": {"Nb1": "8 Ru (4 at 2.73 and 4 at 2.74 Å) and 6 Nb (5 at 3.16 and 1 at 3.21 Å)", "Nb2": "8 Ru (4 at 2.63 and 4 at 2.78 Å), 1 Zn at 2.89 Å and 5 Nb (4 at 3.16 and 1 at 3.21 Å)", "Ru1": "8 Nb at 2.74 Å and 6 Ru (2 at 3.15 and 4 at 3.16 Å)", "Ru2": "8 Nb (4 at 2.73 and 4 at 2.78 Å) and 6 Ru (1 at 3.04, 1 at 3.15 and 4 at 3.16 Å)", "Ru3": "4 Nb at 2.63 Å, 4 Zn at 2.69 Å and 6 Ru (1 at 2.99, 1 at 3.04 and 4 at 3.16 Å)", "Zn": "8 Ru at 2.69 Å, 2 Nb at 2.89 Å and 4 Zn at 3.16 Å"}, "lowest_mixture_of_other_formulas": [{"formula": "Nb3Ru4Zn", "space_group": "I4/mmm", "share_of_atoms": 0.8, "formation_energy_eV_per_atom": -0.362, "structure_is_by_analogy": true}, {"formula": "NbRu", "space_group": "Immm", "share_of_atoms": 0.2, "formation_energy_eV_per_atom": -0.309, "structure_is_by_analogy": true}], "energy_above_that_mixture_meV_per_atom": 55}, "notes_on_the_results": {"notes": ["The magnetic order is undecided, since the lowest states are too close to rank with confidence."]}, "run_times": {"relaxation_and_ground_state": ["The learned potential PET-MAD, first guess at the structure, which DFT may not use (10 atoms): 13 s on 4 vCPUs (Intel Xeon).", "r²SCAN single point, 7 runs (10 atoms): from 8 s (256 k-points, light settings) to 45 s (576 k-points, spin-polarised) on 4 vCPUs (AMD EPYC), summing to 3.0 min.", "r²SCAN single point, 7 runs (20 atoms, spin-polarised): from 15 s to 45 s (both of those: 128 k-points, light settings) on 16 vCPUs (AMD EPYC), summing to 3.4 min.", "r²SCAN relaxation (10 atoms, 288 k-points, spin-polarised, 5 steps): 16 s on 16 vCPUs (AMD EPYC).", "r²SCAN single point, 5 runs (spin-polarised, light settings): from 23 s (20 atoms, 128 k-points) to 4.8 min (40 atoms, 108 k-points) on 16 vCPUs (AMD EPYC), summing to 6.9 min.", "r²SCAN single point with band energies (10 atoms, 576 k-points, bands at 162 k-points, spin-polarised): 23 s on 16 vCPUs (AMD EPYC).", "Together these used 3.1 vCPU-hours."]}}